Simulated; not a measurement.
{"formula": "Sr(NO3)2", "space_group": "Pa-3", "property": "the elastic constants, and the bulk, shear and Young's moduli", "method": {"name": "small strains, starting from the crystal as relaxed in AM05", "program": "VASP 6.6.1", "run_in": "AM05", "as_run": ["VASP strained the relaxed crystal, in AM05."], "in_general": "The cell is strained slightly along each independent direction, its atoms are relaxed, and the elastic constants are read from the stresses, in the ground state's own method and magnetic order. The moduli are Hill's means for a dense polycrystal at 0 K. They say how a perfect crystal gives at first, and nothing of when it yields or breaks. Our DFT code, VASP or ABINIT gives the forces and stresses, and our own scripts fit the constants to them. Outside our DFT code they also relax the atoms, and they correct VASP's stress for its cutoff."}, "notes": ["VASP strained the relaxed crystal, in AM05."], "values": {"bulk_modulus_in_GPa": 29, "shear_modulus_in_GPa": 11, "Young's_modulus_in_GPa": 30}, "structure": {"cell": {"a": 7.853}, "sites": [["Sr", "4a", 0, 0, 0], ["N", "8c", 0.3407, 0.3407, 0.3407], ["O", "24d", 0.0292, 0.731, 0.7821]], "relaxed_in": "AM05", "starting_structure": "a measured one from the Crystallography Open Database"}, "notes_on_the_results": {"notes": ["Elastic constants in GPa (atoms relaxed under strains of about 1%): C₁₁ = 38.4, C₁₂ = 23.8, C₄₄ = 15.1.", "A polycrystal, by Hill's mean: bulk modulus 28.7 GPa, shear modulus 11.3 GPa, Young's modulus 29.9 GPa, Poisson's ratio 0.33."]}, "run_times": {"this_calculation": ["The learned potential PET-OMat, finite-difference Hessian to precondition DFT's relaxation, 3 runs (36 atoms): 14 to 17 s each on 4 vCPUs (AMD EPYC), summing to 46 s.", "VASP, AM05 relaxation in a fixed cell for the elastic constants, 3 runs (36 atoms, 54 k-points): from 2.9 min (2 steps) to 22 min (8 steps) on 32 vCPUs (Intel Xeon), summing to 36 min.", "Together these used 19 vCPU-hours."]}}